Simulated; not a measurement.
{"formula": "SrZrO3", "space_group": "Cmcm", "property": "refractive index and optical absorption", "method": {"name": "r²SCAN by independent particles, moved to HSE06's gap, without excitons, local fields, phonons or spin–orbit coupling", "program": "dft", "known_error": "In our tests on 54 crystals with direct gaps over 1.2 eV, it missed the refractive index measured below the gap by 3% on average, while Abbe numbers were about a quarter too high, and absorption near the edge was often only half the measured."}, "notes": ["The remaining notes are on the crystal's structure and ground state.", "A real form can lie above another if it is made at high pressure or temperature. DFT can also misrank two forms, as r²SCAN puts rutile above anatase, and hcp Co above bcc.", "The gap in r²SCAN is typically 20 to 30% too narrow, by our tests."], "values": {"refractive_index_at_long_wavelengths": 1.98, "electronic_permittivity": 3.94, "refractive_index_at_589_nm": 2.02, "refractive_index_at_589_nm_by_polarisation": {"along a": 2.02, "along b": 2.03, "along c": 2.02}, "birefringence_at_long_wavelengths": 0.011, "birefringence_at_589_nm": 0.011, "abbe_number": 37, "onset_of_direct_absorption_at_1_per_μm_eV": 5.38, "onset_above_band_gap_eV": 0.29, "onset_of_direct_absorption_at_10_per_μm_eV": 5.75, "direct_absorption_at_589_nm_per_μm": 0, "efficiency_of_an_ideal_solar_cell_0.5_μm_thick_by_direct_absorption_percent": 0.0}, "structure": {"cell": {"a": 8.176, "b": 8.267, "c": 8.24}, "sites": [["Sr", "4c", 0, 0.0062, 0.25], ["Sr", "4c", 0, 0.5115, 0.25], ["Zr", "8d", 0.25, 0.25, 0], ["O", "8e", 0.2091, 0, 0], ["O", "8f", 0, 0.2879, 0.0446], ["O", "8g", 0.2033, 0.7453, 0.25]], "relaxed_in": "r²SCAN", "starting_structure": "a calculated one from the Materials Project"}, "ground_state": {"method": "r²SCAN", "program": "dft", "energy_above_hull_meV_per_atom": 7, "magnetic_order": "none"}, "notes_on_the_results": {"notes": ["Every transition is moved up by 0.99 eV, which makes the least direct gap 5.10 eV, as in HSE06. That is also its band gap, to within 0.02 eV.", "The transition across r²SCAN's least direct gap, at Γ, is forbidden or nearly so: its Kane energy 2|p|²/m is under 0.01 eV. The first transition at that point whose mean Kane energy is 1 eV or more lies 0.31 eV higher.", "Some polarisation reaches 1 per μm at 5.34 eV, and at 5.44 eV all of them do, a spread of 0.11 eV. By axis, it is first reached at 5.44 eV along a, 5.34 eV along b and 5.34 eV along c.", "Up to 12 eV, the mean ε₂, smoothed, has peaks of 6.0 at 7.9 eV, 5.5 at 9.8 eV and 5.1 at 11.5 eV.", "The onsets share the error of HSE06's gap. In our tests on crystals other than halides to which it gave 4 to 6 eV, HSE06 missed 14 measured band gaps by 0.4 eV on average, nearly always too narrow, and 28 edges of absorption by as much, either way.", "The remaining notes are on the crystal's structure and ground state.", "The crystal lies 7 meV per atom above another structure of this formula, a measured one (COD 1528398) in space group Pnma."]}, "run_times": {"this_property": ["HSE06 single point with band energies (20 atoms, 32 k-points, bands at 1 k-point): 49 s on 16 vCPUs (Intel Xeon).", "r²SCAN single point with independent-particle optics, 2 runs (20 atoms, 72 k-points): 38 s (1 k-point for the optics, 75 empty bands) and 14 min (100 empty bands) on 4 vCPUs (Intel Xeon).", "Together these used 73 vCPU-minutes."]}}